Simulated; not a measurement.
{"formula": "Na2O", "space_group": "Fm-3m", "property": "relaxed structure and ground state", "method": {"name": "r²SCAN", "program": "ABINIT 10.8.3", "in_general": "The crystal is relaxed with density functional theory in ABINIT, a plane-wave PAW code, using r²SCAN, a meta-GGA functional, with spin. DFT starts from a learned potential's guess (PET-MAD or PET-OMat) where that lies near the starting structure, and from the starting structure too where the guess goes far. A few collinear magnetic orders are tried wherever a moment survives, and the relaxation keeps the starting symmetry unless such an order lowers it. All this is at 0 K, for perfectly ordered crystals, without zero-point energy, spin–orbit coupling, a Hubbard U or long-range dispersion forces. ABINIT's PAW files are the JTH set, which was made with PBE.", "caveats": ["With this program's PAW files, the formation energies of some oxides, nitrides and fluorides lay 0.04 to 0.07 eV per atom from another program's in tests."]}, "values": {"volume_Å3_per_atom": 14.05, "density_g_per_cm3": 2.44, "formation_energy_eV_per_atom": -1.339, "band_gap_eV": 2.53, "least_direct_gap_eV": 2.53, "magnetic_order": "none"}, "structure": {"cell": {"a": 5.524}, "sites": [["Na", "8c", 0.25, 0.25, 0.25], ["O", "4a", 0, 0, 0]], "relaxed_in": "r²SCAN", "starting_structure": "a measured one from the Crystallography Open Database", "before_relaxation": {"space_group": "Fm-3m", "cell": {"a": 5.55}, "sites": [["Na", "8c", 0.25, 0.25, 0.25], ["O", "4a", 0, 0, 0]]}}, "measured": ["Measured at an unlisted temperature: a = 5.550 Å (Zintl et al., Zeitschrift für Elektrochemie und angewandte physikalische Chemie 40, 588, 1934; COD 1010876). Cells that old were often given in kX units, and so may be 0.2% too short. The relaxed volume is 1.4% smaller."], "notes_on_the_results": {"notes": ["Relaxed Na₂O: space group Fm-3m, 3 atoms in the primitive cell, 14.05 Å³ per atom, 2.44 g/cm³", "Neighbours: Na has 4 O at 2.39 Å [NaO₄ tetrahedron]. O has 8 Na at 2.39 Å [ONa₈ cube]. The shortest Na–Na distance is 2.76 Å.", "Formation energy: −1.339 eV per atom, from bcc Na (space group Im-3m) and O₂ molecules.", "Magnetism: no moments survive from a start with parallel spins.", "Band gap (r²SCAN): 2.53 eV, direct, at Γ. The valence bands are as high at a point near k = (0.25, 0.25, 0), to within 0.01 eV. Here k is in the reciprocal axes of the conventional cell."]}, "run_times": {"this_calculation": ["ABINIT, r²SCAN single point, 2 runs (3 atoms): 27 s (8×8×8 k-mesh) and 37 s (5×5×5 k-mesh, spin-polarised, light settings) on 16 vCPUs.", "The learned potential PET-OMat, finite-difference Hessian to precondition DFT's relaxation (3 atoms): 12 s on 4 vCPUs (AMD EPYC).", "ABINIT, r²SCAN relaxation (3 atoms, 5×5×5 k-mesh, 2 steps): 40 s on 16 vCPUs (AMD EPYC).", "ABINIT, r²SCAN single point with band energies (3 atoms, 6×6×6 k-mesh, bands at 78 k-points): 33 s on 16 vCPUs (Intel Xeon).", "Together these used 37 vCPU-minutes."]}}